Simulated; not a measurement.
{"formula": "C5H4O4", "space_group": "Cmcm", "property": "orbital make-up of the electronic states", "method": {"name": "r²SCAN+rVV10, with Löwdin's projections of the states", "program": "our DFT code", "known_error": "In our tests on 61 crystals, our DFT code and VASP agreed within 0.05 eV on a centre and 1 point on a share nine times in ten, but another choice of orbitals often changes a share by 10 to 60% of itself, and typically moves a centre by 0.1 eV, or by 0.3 for an early metal's d and 0.7 for a metal's p."}, "notes": ["Our DFT code projects the states on free atoms' orbitals, made orthogonal by Löwdin's method, and our own script averages over energy, so counts and shares are approximate.", "A shell's centre is the mean energy of the middle 80% of its filled states, over all its element's atoms, and its marks are the means around their 10% and 90% points. Its count includes its share of the bonds, so a formally empty shell has one too.", "What a shell has below the lowest energy that is counted, as in the 2s bands of N, O and F, is left out, so its count can be short.", "Energies are from the valence-band top, and states are counted down to −12 eV. A shell may have gaps between its marks, so its centre is a mean and needn't be a level. Weight in a distant band can pull a mark far out, and the centre too.", "The shares of the highest filled and the lowest empty state are means over any states that are degenerate with them. Those within 0.3 eV can differ, since a flatter band nearby can outweigh that state.", "The rest of the states lies in shells that aren't named, such as most elements' outer s, or in no orbital, as between the atoms.", "The remaining notes are on the crystal's structure and ground state.", "In a crystal of molecules, the gap in r²SCAN+rVV10 was typically 35 to 45% narrower than by G₀W₀ in our tests."], "structure": {"cell": {"a": 9.673, "b": 8.931, "c": 5.89}, "sites": [["C", "4c", 0, 0.1846, 0.25], ["C", "8f", 0, 0.3357, 0.126], ["C", "8g", 0.1209, 0.0881, 0.25], ["H", "16h", 0.0955, 0.3582, 0.0364], ["O", "8g", 0.076, 0.9406, 0.25], ["O", "8g", 0.2428, 0.1114, 0.25]], "relaxed_in": "r²SCAN+rVV10", "starting_structure": "a measured one from the Crystallography Open Database"}, "values": {"filled_shells": {"C 2p": {"electrons_per_atom": 2.4, "centre_eV": -4.27, "lower_mark_eV": -8.9, "upper_mark_eV": -1.0}, "H 1s": {"electrons_per_atom": 0.7, "centre_eV": -4.96, "lower_mark_eV": -9.1, "upper_mark_eV": -1.9}, "O 2p": {"electrons_per_atom": 4.3, "centre_eV": -3.38, "lower_mark_eV": -7.5, "upper_mark_eV": -0.4}}, "shares_within_0.3_eV_of_the_valence_band_top_percent": {"O 2p": 84, "C 2p": 13, "H 1s": 1, "the rest": 2}, "shares_within_0.3_eV_of_the_conduction_band_bottom_percent": {"O 2p": 85, "C 2p": 3, "the rest": 12}, "shares_of_the_highest_filled_state_percent": {"O 2p": 84, "C 2p": 12, "H 1s": 1, "the rest": 2}, "shares_of_the_lowest_empty_state_percent": {"O 2p": 82, "C 2p": 3, "the rest": 14}}, "ground_state": {"method": "r²SCAN+rVV10", "program": "our DFT code", "energy_above_hull_meV_per_atom": 450, "magnetic_order": "none"}, "notes_on_the_results": {"notes": ["The remaining notes are on the crystal's structure and ground state.", "Its volume ends 6% smaller than in the measured structure from which it began. The calculation leaves out thermal and zero-point expansion."]}, "run_times": {"this_property": ["Our DFT code, r²SCAN+rVV10 single point with density of states (26 atoms, 80 k-points, 810-point k-mesh for the density of states): 19 s on 16 vCPUs (AMD EPYC)."]}}